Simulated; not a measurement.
{"formula": "Sr3YRhO6", "space_group": "R-3c", "property": "effective masses", "method": {"name": "r²SCAN without spin–orbit coupling or phonons, as the bare bands' conductivity masses, averaged over each edge's carriers at 300 K", "program": "The DFT code and BoltzTraP2 26.3.1"}, "notes": ["A carrier's mass is the harmonic mean over directions.", "The distance to the next band is the least at one k-point, among the states within 0.1 eV of the edge.", "Coordinates of k are in the reciprocal axes of the conventional cell.", "The remaining notes are on the crystal's structure and ground state.", "In our tests on compounds of Rh, Ir, Pd, Pt or Au with oxygen or a halogen, the gap in r²SCAN was typically 30 to 50% narrower than HSE06's, which may itself be too wide."], "caution": "Some of these results are doubtful; see the notes after them.", "values": {"electron_mass_mₑ": 5.1, "electron_masses_by_direction_mₑ": {"in the ab plane": 6.1, "along c": 3.9}, "electron_density_of_states_mass_mₑ": 13, "effective_density_of_conduction_states_at_300_K_per_cm3": 1.2e+21, "conduction_bottom_at": "near k = (0.48, 0.05, 0.25)", "distance_to_the_next_conduction_band_eV": 0.0, "hole_mass_mₑ": 5.4, "hole_masses_by_direction_mₑ": {"in the ab plane": 5.0, "along c": 6.2}, "hole_density_of_states_mass_mₑ": 10, "effective_density_of_valence_states_at_300_K_per_cm3": 8.3e+20, "valence_top_at": "zone-boundary point k = (0.5, 0.5, 0)", "distance_to_the_next_valence_band_eV": 0.0}, "structure": {"cell": {"a": 9.774, "c": 11.335}, "sites": [["Sr", "18e", 0.3694, 0, 0.25], ["Y", "6a", 0, 0, 0.25], ["Rh", "6b", 0, 0, 0], ["O", "36f", 0.0225, 0.179, 0.3877]], "relaxed_in": "r²SCAN", "starting_structure": "a calculated one from the Materials Project"}, "ground_state": {"method": "r²SCAN", "program": "dft", "energy_above_hull_meV_per_atom": 0, "magnetic_order": "none"}, "notes_on_the_results": {"notes": ["HSE06 puts the valence top at Γ, so the holes' masses may differ from these."], "on_the_method": {"known_error": "We have no test on bands as narrow as its electrons' and holes', whose masses depend strongly on the functional, and whose real carriers often hop as small polarons."}}, "run_times": {"this_property": ["r²SCAN single point with band energies, 2 runs (22 atoms, 32 k-points): 6 s (bands at 1 k-point) and 13 s (bands at 28 k-points) on 4 vCPUs (AMD EPYC).", "r²SCAN single point with band energies, 4 runs (22 atoms, 32 k-points): from 23 s (bands at 180 k-points) to 45 s (bands at 260 k-points) on 16 vCPUs, summing to 2.4 min.", "BoltzTraP2, band interpolation and Boltzmann transport (22 atoms, 10 bands, 428 irreducible k-points): 5 s on 4 vCPUs (AMD EPYC).", "Together these used 40 vCPU-minutes."]}}